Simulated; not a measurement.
{"formula": "Y2Si2O7", "space_group": "P-1", "property": "band gap", "method": {"name": "HSE06, without phonons or spin–orbit coupling, but for the values that name the coupling", "program": "dft"}, "notes": ["Coordinates of k are in the reciprocal axes of the conventional cell.", "The remaining notes are on the crystal's structure and ground state.", "A real form can lie above another if it is made at high pressure or temperature. DFT can also misrank two forms, as r²SCAN puts rutile above anatase, and hcp Co above bcc."], "caution": "The crystal's structure or ground state is in some doubt; see the notes after the results.", "structure": {"cell": {"a": 6.608, "b": 6.637, "c": 12.031, "alpha": 94.32, "beta": 91.03, "gamma": 91.83}, "sites": [["Y", "2i", 0.0496, 0.328, 0.1155], ["Y", "2i", 0.1168, 0.0909, 0.3584], ["Y", "2i", 0.3278, 0.8264, 0.1086], ["Y", "2i", 0.3693, 0.219, 0.6332], ["Si", "2i", 0.1442, 0.6262, 0.3808], ["Si", "2i", 0.1549, 0.1486, 0.8844], ["Si", "2i", 0.3775, 0.7251, 0.5947], ["Si", "2i", 0.4882, 0.6659, 0.8247], ["O", "2i", -0.0001, 0.6671, 0.0816], ["O", "2i", 0.0026, 0.9858, 0.8145], ["O", "2i", 0.0372, 0.2283, 0.5753], ["O", "2i", 0.0738, 0.4176, 0.3122], ["O", "2i", 0.2274, 0.9041, 0.6233], ["O", "2i", 0.2318, 0.0841, 0.0041], ["O", "2i", 0.288, 0.7811, 0.3136], ["O", "2i", 0.2863, 0.5741, 0.4897], ["O", "2i", 0.3003, 0.7058, 0.9057], ["O", "2i", 0.3478, 0.212, 0.8141], ["O", "2i", 0.3548, 0.488, 0.1261], ["O", "2i", 0.3823, 0.1373, 0.2114], ["O", "2i", 0.402, 0.569, 0.6947], ["O", "2i", 0.4142, 0.1732, 0.447]], "relaxed_in": "r²SCAN", "starting_structure": "a measured one from the Crystallography Open Database"}, "values": {"band_gap_eV": 6.54, "gap_type": "indirect", "valence_top_at": "zone-boundary point k = (0, 0.5, −0.5)", "conduction_bottom_at": "Γ", "least_direct_gap_eV": 6.68, "least_direct_gap_at": "Γ", "band_gap_with_spin_orbit_eV": 6.54}, "ground_state": {"method": "r²SCAN", "program": "dft", "energy_above_hull_meV_per_atom": 7, "band_gap_eV": 5.46, "magnetic_order": "none"}, "notes_on_the_results": {"notes": ["Spin–orbit coupling doesn't change the gap in r²SCAN on this structure, and so is taken not to change HSE06's.", "The remaining notes are on the crystal's structure and ground state.", "The crystal lies 7 meV per atom above another structure of this formula, a measured one (COD 2013549) in space group C2/m."], "on_the_method": {"known_error": "In our tests on 19 crystals other than halides to which it gave over 6 eV, HSE06 missed the measured gap, mostly an edge of absorption, by 0.65 eV on average, and was usually too narrow."}}, "run_times": {"this_property": ["HSE06 single point with band energies (44 atoms, 12 k-points, bands at 1 k-point): 36 s on 16 vCPUs (AMD EPYC).", "r²SCAN+SOC single point with band energies (44 atoms, 18 k-points, with a search for the band edges over many further k-points): 36 s on 16 vCPUs (AMD EPYC).", "Together these used 19 vCPU-minutes.", "Of these, the runs added for a study of the band edges with spin–orbit coupling (methods run: r²SCAN+SOC) used 9.6 vCPU-minutes.", "A calculation may also rest on runs that weren't added for it."]}}